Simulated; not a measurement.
{"formula": "La3Ni2Si4", "space_group": "C2/m", "property": "orbital make-up of the electronic states", "method": {"name": "r²SCAN, with Löwdin's projections of the states", "program": "our DFT code", "known_error": "In our tests on 61 crystals, our DFT code and VASP agreed within 0.05 eV on a centre and 1 point on a share nine times in ten, but another choice of orbitals often changes a share by 10 to 60% of itself, and typically moves a centre by 0.1 eV, or by 0.3 for an early metal's d and 0.7 for a metal's p."}, "notes": ["Our DFT code projects the states on free atoms' orbitals, made orthogonal by Löwdin's method, and our own script averages over energy, so counts and shares are approximate.", "A shell's centre is the mean energy of the middle 80% of its filled states, over all its element's atoms, and its marks are the means around their 10% and 90% points. Its count includes its share of the bonds, so a formally empty shell has one too.", "Energies are from the Fermi level, and states are counted down to −12 eV, or −17 for La 5d and Si 3p. A shell may have gaps between its marks, so its centre is a mean and needn't be a level. Weight in a distant band can pull a mark far out, and the centre too.", "Densities of states are of both spins, and are converged to about 5%, except beside narrow peaks and in dips. Those at the Fermi level are averaged over about 0.1 eV, so beside a steep edge they take in its tail.", "The rest of the states lies in shells that aren't named, such as most elements' outer s, or in no orbital, as between the atoms. Most metals' empty p shells aren't projected on, so their neighbours' counts and shares take in part of that weight.", "The d shell of La is wide enough to take in part of the neighbours' states, so its weight in the filled states and at the Fermi level can be too high.", "The f shell of La is empty in the free atom, so its count is mixed in from other states, and its weight in the filled states and at the Fermi level depends much on the projection."], "structure": {"cell": {"a": 11.33, "b": 4.053, "c": 8.313, "beta": 97.15}, "sites": [["La", "2a", 0, 0, 0], ["La", "4i", 0.3365, 0, 0.3381], ["Ni", "4i", 0.3917, 0, 0.7223], ["Si", "4i", 0.0559, 0, 0.3811], ["Si", "4i", 0.28, 0, 0.9317]], "relaxed_in": "r²SCAN", "starting_structure": "a calculated one from the Alexandria database"}, "values": {"filled_shells": {"La 5d": {"electrons_per_atom": 2.2, "centre_eV": -2.27, "lower_mark_eV": -7.3, "upper_mark_eV": -0.3}, "La 4f": {"electrons_per_atom": 0.2, "centre_eV": -1.58, "lower_mark_eV": -4.7, "upper_mark_eV": -0.2}, "Ni 3d": {"electrons_per_atom": 8.9, "centre_eV": -1.82, "lower_mark_eV": -2.9, "upper_mark_eV": -0.8}, "Si 3p": {"electrons_per_atom": 3.0, "centre_eV": -2.65, "lower_mark_eV": -6.9, "upper_mark_eV": -0.5}}, "states_at_the_fermi_level_per_eV_per_atom": 0.58, "mean_states_per_eV_per_atom_in_ranges_from_the_fermi_level": {"−1.5 to 0 eV": 0.89, "−0.3 to 0 eV": 0.83, "0 to 0.3 eV": 0.5, "0 to 1.5 eV": 0.42}, "shares_at_the_fermi_level_percent": {"La 5d": 35, "Si 3p": 29, "Ni 3d": 24, "La 4f": 4, "the rest": 8}, "states_at_the_fermi_level_per_eV_per_atom_of_its_element": {"La 5d": 0.61, "La 4f": 0.065, "Ni 3d": 0.62, "Si 3p": 0.37}}, "ground_state": {"method": "r²SCAN", "program": "our DFT code", "energy_above_hull_meV_per_atom": 18, "magnetic_order": "none"}, "notes_on_the_results": {"notes": ["Within 1.5 eV of the Fermi level the density of states, per eV and atom and averaged over about 0.1 eV, is highest (1.58) at the lower end of that range. Within 1.5 eV of the Fermi level it is lowest (0.20) at +1.25 eV."]}, "run_times": {"this_property": ["Our DFT code, r²SCAN single point with density of states (9 atoms, 405 k-points, 2,312-point k-mesh for the density of states): 45 s on 16 vCPUs (AMD EPYC)."]}}